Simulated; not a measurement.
{"step": "HfHNCl* → HfNCl* + H*", "face": "HfN(100)", "about": "Part of a network of reactions for the thermal atomic layer deposition of HfN on itself. The slab was cut from the crystal at rev-vdW-DF2's lattice (a = 4.529 Å), and is 6.9 Å thick, with its lowest 50% of atoms held and Hf and N outermost. In rev-vdW-DF2 it had the lowest surface energy of 6 endings with the film's own formula, of 6 low-index faces that aren't polar, each in its smallest cell. In rev-vdW-DF2's tests of this slab with Cl, CO and an adatom, a finer k-mesh than the energies' moved an energy of adsorption by up to 0.02 eV (1.1%), a wider cell (where the site was the same) by 0.01 eV (0.6%), and more held layers by 0.07 eV (3.0%), where the percentages are of those energies' mean size. Its low work function can bring the program's warning of density in the vacuum, but 7.5 Å more vacuum moved the energies of NH₃, NH₂ and Br by at most 0.001 eV (0.1% of their binding). Vibrations are taken on a rigid slab, so by the reduced mass the stretch of a bond to one of its N, other than H's, can be a quarter or more too low.", "method": "Plane-wave PAW DFT in our DFT code. rev-vdW-DF2 made the structures and vibrations, from starts that learned potentials proposed, and r²SCAN+rVV10, optB88-vdW and RPBE are single points on those structures. optB88-vdW is close kin to rev-vdW-DF2, so their agreement shows little, and RPBE has no dispersion, so it binds large fragments too weakly. A star marks what is adsorbed. Each fragment is alone in its cell on a clean face, where a film that grows is crowded and rough. Energies are electronic, with no zero-point energy unless they say so. The slab is Hf40N40, with its lowest 40 atoms held, in a cell of 1.03 nm² by 22.5 Å, with a dipole correction. Its k-mesh is 2×2 shifted for structures and 3×3 for energies, which are extrapolated from a Gaussian smearing of 0.2 eV. Each energy had a search for lower electronic states. rev-vdW-DF2's also tested for a magnet, and the other methods have spin only where it found one. Wavenumbers are with the slab held still, so by the reduced mass the stretch of a bond to one of its atoms is too low, by up to about half where that atom is much the lighter. Reactants and products are each at their lowest found, and apart, from runs that aren't among those timed here. Atoms count as bonded within 1.22 times the sum of their covalent radii plus 0.1 Å, and hollows of different stacking aren't told apart.", "search": "The learned potential PET-MAD began 18 scans and 40 guesses with the bonds half made, and refined the lowest, which it also tried at 24 other places. Another learned potential climbed from 32 copies of the lowest tops. DFT tried 1 of the lowest paths, and a lower one may exist. Moves between sites and conformers are taken to be faster than the step. One calculator jumped between all these structures, which is the likely cause of any warning on its trajectory's energy.", "known_errors": ["Against 15 barriers of small molecules on Ru, Rh, Ir and NiAl, derived from measurements (three are those of functionals that match molecular beams, one of them RPBE), the mean absolute error was 0.41 eV (46% of the mean size) in rev-vdW-DF2, 0.50 (55%) in r²SCAN+rVV10, 0.35 (39%) in optB88-vdW and 0.16 (18%) in RPBE. On average rev-vdW-DF2 put the 7 from the gas 0.56 eV (77%) too low, the 5 splittings on the surface 0.29 eV (31%) too low and the 3 recombinations 0.28 eV (22%) too high. In rev-vdW-DF2, 29 differences between them of over 0.2 eV (0.87 on average) were 58% off, and 86% had the right sign. So rev-vdW-DF2 missed our pass mark (0.2 eV and 25%, with differences under 50% off and 85% right in sign). RPBE met it. Trends between faces are barely tested. No measured case had a halogen, a precursor or a large ligand, or was on Mo or a silicide.", "In all 26 whole reactions that were checked against tabulated enthalpies (of metal halides, carbonyls and RuO₄), all four methods put the way from the gaseous precursor to the film too far uphill, by a mean 1.6 to 1.9 eV a molecule (47% to 57% of the mean size). Their spread doesn't show this error, and how it's shared among the steps is unknown.", "A random 162 steps were searched again on PET-MAD alone, about three times as hard and from another seed. In rev-vdW-DF2 its top was over 0.1 eV lower (about 14% of a typical barrier) in 24, and that much higher in 11. Only 10 of the lower ones were converged saddles that lead to the products, and those were at most 0.5 eV lower.", "As a test of the program alone, VASP made r²SCAN+rVV10 single points on the same structures for 1099 steps of smaller fragments without spin. Its barriers differed from our DFT code's by a mean 0.004 eV (0.6% of their mean size), and by at most 0.03."], "outcome": "The top is a saddle that was converged on DFT's forces, with a negative curvature along its mode. DFT relaxations from its two sides gave the structures before and after it. Those could stop at 0.05 eV/Å, so either may be a shelf and no true minimum.", "top_above_the_reactants_eV": {"rev-vdW-DF2": 1.15, "r²SCAN+rVV10": 1.08, "optB88-vdW": 1.09, "RPBE": 1.12, "range": "0.07 eV, 6% of their mean size (0.07 eV without RPBE)"}, "reaction_energy_eV": {"rev-vdW-DF2": 0.72, "r²SCAN+rVV10": 0.57, "optB88-vdW": 0.62, "RPBE": 0.58, "range": "0.15 eV, 24% of their mean size (0.15 eV without RPBE)", "signs": "agree"}, "rates": {"about": "By transition-state theory, at kT/h over the highest in free energy of the top and the two sides, with no tunnelling, diffusion or count of equivalent paths. Where two fragments meet, a constant is per site, and is to be multiplied by both coverages. The adsorbate's atoms vibrate harmonically on a rigid slab, with imaginary modes and those under 50 cm⁻¹ raised to that, which understates the entropy of what is loosely bound.", "°C": [200, 300, 400], "forward": {"rev-vdW-DF2_zero_point_change_to_the_top_eV": -0.07, "rev-vdW-DF2_prefactor_over_the_top_at_300_°C_per_s": "2.0e+13", "log10_rate_constant_per_s": {"rev-vdW-DF2": [1.6, 3.7, 5.2], "r²SCAN+rVV10": [2.4, 4.4, 5.8], "optB88-vdW": [2.3, 4.3, 5.7], "RPBE": [2.0, 4.1, 5.5], "range": [0.8, 0.7, 0.6], "range_without_RPBE": [0.8, 0.7, 0.6]}}, "backward": {"rev-vdW-DF2_zero_point_change_to_the_top_eV": -0.02, "rev-vdW-DF2_prefactor_over_the_top_at_300_°C_per_s": "6.4e+12", "log10_rate_constant_per_s": {"rev-vdW-DF2": [8.4, 9.2, 9.8], "r²SCAN+rVV10": [7.6, 8.5, 9.2], "optB88-vdW": [8.0, 8.9, 9.5], "RPBE": [7.3, 8.3, 9.0], "range": [1.1, 0.9, 0.8], "range_without_RPBE": [0.8, 0.7, 0.6]}}}, "in_rev-vdW-DF2": {"apart": {"HfHNCl*": "Hf to 4 Hf and 1 N; Cl to 1 Hf; H to 1 Hf; N to 1 Hf", "HfNCl*": "Hf to 4 Hf and 1 N; Cl to 1 Hf; N to 1 Hf", "H*": "H to 1 Hf"}, "along_the_path": {"before": {"eV_against_the_top_on_the_structures_mesh": -1.0, "parting_Hf1–H3_Å": 1.95, "bonded": "Hf to 4 Hf and 1 N; Cl to 1 Hf; H to 1 Hf; N to 1 Hf"}, "top": {"eV_against_the_top_on_the_structures_mesh": 0.0, "parting_Hf1–H3_Å": 3.39, "bonded": "Hf to 4 Hf and 1 N; Cl to 1 Hf; H to 1 Hf; N to 1 Hf"}, "after": {"eV_against_the_top_on_the_structures_mesh": -0.06, "parting_Hf1–H3_Å": 3.79, "bonded": "Hf to 4 Hf and 1 N; Cl to 1 Hf; H to 2 Hf; N to 1 Hf"}}, "at_the_top": {"bonds_to_the_slab_Å": {"Hf1–N(s)": [2.09], "Hf1–Hf(s)": [2.98, 3.11, 3.22, 3.23], "Cl2–Hf(s)": [2.65], "H3–Hf(s)": [1.99], "N4–Hf(s)": [1.96]}, "own_bonds_Å": {"Hf1–Cl2": 2.6, "Hf1–N4": 1.91}, "bader_charge_e": -1.32, "bader_charges_e": {"Hf1": 1.42, "Cl2": -0.75, "H3": -0.54, "N4": -1.45}, "work_function_eV": {"clean": 2.87, "with_it": 3.96}, "d_band_centre_of_the_bonded_atoms_when_clean_eV": 1.44, "largest_move_of_a_slab_atom_Å": 0.38, "wavenumbers_cm-1": "378i 60 73 100 149 163 167 242 635 726 742 1247", "structure_Å": "Hf1 0.00 0.00 2.11; Cl2 2.25 -1.23 2.59; H3 -0.59 -3.31 1.67; N4 -1.76 0.76 2.15; Hf(s) 2.09 -1.15 -0.05; Hf(s) -1.05 -2.26 0.05; Hf(s) 1.02 2.03 -0.02; Hf(s) -2.13 0.93 0.24; N(s) -0.01 -0.13 0.02"}}, "run_times": ["a search for a fragment's poses with the learned potential PET-MAD (84 atoms): 508 s on 16 vCPUs (Intel Xeon).", "a search for a step's saddles with the learned potential PET-MAD (84 atoms): 953 s on 16 vCPUs (Intel Xeon).", "rev-vdW-DF2 search for a saddle and its ends in our DFT code, with the learned potential PET-MAD choosing the steps (84 atoms): 805 s on 16 vCPUs (AMD EPYC).", "rev-vdW-DF2 relaxation of a slab in our DFT code (80 atoms): 41 s on 16 vCPUs (AMD EPYC).", "rev-vdW-DF2 single point on a slab in our DFT code, with a search for lower electronic states, 3 runs (80 to 84 atoms): 29 to 632 s each on 16 vCPUs (AMD EPYC, Intel Xeon).", "r²SCAN+rVV10 single point on a slab in our DFT code, with a search for lower electronic states, 2 runs (80 to 84 atoms): 193 to 399 s each on 16 vCPUs (Intel Xeon).", "optB88-vdW single point on a slab in our DFT code, with a search for lower electronic states, 2 runs (80 to 84 atoms): 78 to 164 s each on 16 vCPUs (AMD EPYC, Intel Xeon).", "RPBE single point on a slab in our DFT code, with a search for lower electronic states, 2 runs (80 to 84 atoms): 51 to 74 s each on 16 vCPUs (AMD EPYC).", "searches for saddles and their ends with a learned potential, and not DFT (84 atoms): 26 s on one shared H100.", "rev-vdW-DF2 force constants of an adsorbate by finite differences in our DFT code (84 atoms): 536 s on 16 vCPUs (Intel Xeon)."]}